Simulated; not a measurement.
{"formula": "LiBa2TcN4", "space_group": "P2_1/m", "property": "refractive index and optical absorption", "method": {"name": "r²SCAN by independent particles, moved to HSE06's gap, without excitons, local fields, phonons or spin–orbit coupling", "program": "dft", "known_error": "In our tests on 54 crystals with direct gaps over 1.2 eV, it missed the refractive index measured below the gap by 3% on average, while Abbe numbers were about a quarter too high, and absorption near the edge was often only half the measured."}, "notes": ["The onsets share the error of HSE06's gap. In our tests on 150 semiconductors to which it gave 1 to 4 eV, HSE06 missed the measured gap by 0.3 eV on average, and was up to about 1 eV too narrow in ionic ones.", "The remaining notes are on the crystal's structure and ground state.", "The gap in r²SCAN is typically 20 to 30% too narrow, by our tests."], "values": {"refractive_index_at_long_wavelengths": 2.43, "electronic_permittivity": 5.91, "refractive_index_at_589_nm": 2.61, "refractive_index_at_589_nm_by_polarisation": {"along b": 2.57, "at 5° from a": 2.61, "nearly perpendicular to the ab plane": 2.65}, "birefringence_at_long_wavelengths": 0.056, "birefringence_at_589_nm": 0.08, "abbe_number": null, "onset_of_direct_absorption_at_1_per_μm_eV": 2.75, "onset_above_band_gap_eV": 0.27, "onset_of_direct_absorption_at_10_per_μm_eV": 3.28, "direct_absorption_at_589_nm_per_μm": 0, "efficiency_of_an_ideal_solar_cell_0.5_μm_thick_by_direct_absorption_percent": 7.9}, "structure": {"cell": {"a": 6.507, "b": 5.966, "c": 7.475, "beta": 109.51}, "sites": [["Li", "2e", 0.1526, 0.25, 0.3656], ["Ba", "2e", 0.6945, 0.25, 0.4233], ["Ba", "2e", 0.764, 0.25, 0.9464], ["Tc", "2e", 0.2065, 0.25, 0.7857], ["N", "2e", 0.37, 0.25, 0.0313], ["N", "2e", 0.38, 0.25, 0.635], ["N", "4f", 0.0316, 0.0079, 0.734]], "relaxed_in": "r²SCAN", "starting_structure": "a guess, made by putting other elements into another crystal's structure, and relaxing or resizing it with learned potentials"}, "ground_state": {"method": "r²SCAN", "program": "dft", "energy_above_hull_meV_per_atom": 0, "magnetic_order": "none"}, "notes_on_the_results": {"notes": ["Every transition is moved up by 0.63 eV, which makes the least direct gap 2.48 eV, as in HSE06. That is also its band gap.", "The transition across r²SCAN's least direct gap, at Γ, is forbidden or nearly so: its Kane energy 2|p|²/m is under 0.01 eV. The first transition at that point whose mean Kane energy is 1 eV or more lies 1.79 eV higher.", "Some polarisation reaches 1 per μm at 2.68 eV, and at 3.23 eV all of them do, a spread of 0.55 eV. The first polarisation lies at 25° from c and the last perpendicular to the bc plane, 66° apart.", "Up to 9 eV, the mean ε₂, smoothed by 0.1 eV, has peaks of 7.0 at 4.2 eV, 6.2 at 5.3 eV and 7.9 at 7.2 eV.", "The mean index rises by 0.1884 from 656 to 486 nm, for an Abbe number of 8.5, which doesn't count, since the crystal absorbs at or near those wavelengths.", "Sunlight (AM1.5G) offers 6.5 mA/cm² above the band gap of 2.48 eV, of which a film 500 nm thick on a mirror, with no reflection at its front, absorbs 4.0. With only the radiative loss of a perfect absorber with that gap, a film's efficiency would be 7.9%."]}, "run_times": {"this_property": ["HSE06 single point with band energies (16 atoms, 36 k-points, bands at 7 k-points): 20 s on 16 vCPUs (AMD EPYC).", "r²SCAN single point with independent-particle optics (16 atoms, 60 k-points, 30-point k-mesh for the optics, 144 bands, k·p interpolation between the k-points): 1.7 min on 4 vCPUs (Intel Xeon).", "r²SCAN single point with independent-particle optics (16 atoms, 60 k-points, 1 k-point for the optics, 55 empty bands): 39 s on 4 vCPUs (Intel Xeon).", "Together these used 15 vCPU-minutes."]}}